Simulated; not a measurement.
{"molecule": "Zr(SiMe3)Cl3", "what": "How trichloro(trimethylsilyl)zirconium ionises, takes up an electron and breaks into ions, in the gas", "formula": "C3H9Cl3SiZr", "ligands": {"SiMe3": "trimethylsilyl"}, "about": "Each species is calculated as one molecule in vacuum, in its lowest form found. Molecules are chosen to fill series, and some have never been made.", "series": ["The ions of M(SiMe3)Cl3, in the gas", "The ions of ZrCl3X, in the gas", "Ions by the loss of SiMe3 from M(SiMe3)Cl3, in the gas", "Ions by the loss of X from ZrCl3X, in the gas", "Ions by the loss of Cl from M(SiMe3)Cl3, in the gas", "Ions by the loss of Cl from ZrCl3X, in the gas"], "method": {"program": "PySCF 2.15.1, with density fitting. Our own code converges most of its orbitals, by direct minimisation, moves the atoms, and does some of its sums in a faster order.", "structures": "Relaxed in ωB97X-D3(BJ) and def2-TZVP (def2-SVP on C and H past 12 atoms), with core potentials beyond Kr, and with diffuse s and p functions for an anion. Differences of its forces gave the harmonic vibrations. Hirshfeld's charges and spins rest on spherical, spin-restricted Hartree–Fock atoms in their ground configurations, with fractional fillings.", "search": "A neutral's shapes, conformers and spins were searched with the learned potential OrbMol-v2, and then with DFT. Each ion was relaxed in its likely spins, first in def2-SVP, from the neutral's structure, from forms that the potential proposed and, with up to 8 atoms, from stretched and bent ones. It's the lowest form that any start reached, even if its bonds changed. Other isomers weren't searched for, and may lie lower.", "energies": "Differences of single points on those structures, with all electrons and scalar relativity (X2C), in x2c-TZVPPall with diffuse s, p and d functions (on H, x2c-TZVPall with a diffuse s). Each electronic state is the lowest found in ωB97X-D3(BJ), and the other methods start from it. Open shells are unrestricted, and so is a singlet where that was found to lower it. The main method is ωB97M-V, whose VV10 term is added after convergence, and B2GP-PLYP is a double hybrid. Each species has the spin that is lowest in ωB97M-V, unless all three other functionals put another lower. PBE0, and r²SCAN more so, tend to spread a hole or an extra electron too widely, which makes such ions too stable. An anion counts only if it holds its electron, in ωB97M-V and at its own structure, since the energy of one that doesn't depends on the basis.", "shared_terms": "Every method's value includes the same spin–orbit shift, from two-component X2C with Boettger's screening, in a split-valence basis, with 30% exact and 70% non-collinear Slater exchange, whose spin part is scaled where a transition metal's spin would otherwise change. In tests that scaling itself lowered a state by up to 0.14 eV (2% of an ionisation energy), and which states had it isn't recorded. The shift can also miss much of a degenerate level's lowering, which matters most in small radicals of heavy metals. Adiabatic values and thresholds are for 0 K, with the same unscaled zero-point energies. Vertical ones have none. An affinity is positive where the anion lies below the neutral.", "neutrals_whose_search_was_refined_in_PBE0-D3(BJ)_in_dft": ["Zr(SiMe3)Cl3", "ZrCl3", "SiMe3"]}, "checks_against_measurements": ["On 24 measured vertical ionisation energies of transition metals' compounds (d⁰ and d¹⁰ halides and oxides, metallocenes and two carbonyls), ωB97M-V is off by a mean of 0.22 eV (2.3%), which passes the limit of 5% that was set beforehand, as do its trends. It had no case like this one, so this counts as unchecked.", "On 23 measured adiabatic ionisation energies of transition metals' compounds (small oxides, carbonyls, Cp compounds and three monofluorides), ωB97M-V is off by a mean of 0.22 eV (2.9%), which passes the limit of 5% that was set beforehand, as do its trends. It had no case like this one, so this counts as unchecked.", "On 36 measured adiabatic electron affinities of transition metals' compounds (mostly oxides and carbonyls, with only two halides), ωB97M-V is off by a mean of 0.20 eV (9.8%), which passes the limit of 12% that was set beforehand, as do its trends. It had no case like this one, so this counts as unchecked.", "On 14 measured vertical detachment energies (two thirds of them of metal halides' closed-shell anions), ωB97M-V is off by a mean of 0.13 eV (2.7%), but that is too few to judge. It gave no value for 1 more. Its mean signed error is -2.0%, and its largest is 0.22 eV. Its differences between related molecules are 17% off, and 5 of the 5 that are clearly not zero have the right sign. The other methods' mean errors are PBE0-D3(BJ) 11.1% on 14, r²SCAN-D4 15.0% on 14, B2GP-PLYP-D3(BJ) 5.4% on 14, CCSD(T) 1.2% on 14.", "On 16 measured thresholds of dissociative ionisation (of halomethanes, three hydrides and three carbonyls), ωB97M-V is off by a mean of 0.25 eV (2.1%), which passes the limit of 3% that was set beforehand, as do its trends. It had no case like this one, so this counts as unchecked.", "Vertical affinities and the other thresholds have no check of their own."], "check_of_the_search": "120 of these molecules, of up to 25 atoms, were drawn at random and calculated again from other starts, with twice the search. Of 63 main-group ones, 59 kept their ionisation energies and adiabatic affinity within 0.05 eV (about 0.5% of an ionisation energy), and in 1 a value changed by over 0.2 eV or only one search found the ion. Of 57 with a transition metal, 54 kept their ionisation energies and adiabatic affinity within 0.05 eV (about 0.5% of an ionisation energy), and in none a value changed by over 0.2 eV or only one search found the ion.", "check_in_a_second_code": "Psi4 1.11 repeated ωB97M-V's single points for 56 small molecules drawn at random, from its own first guess and with no search for the electronic state. Of 99 adiabatic ionisation energies and affinities, 88 agree within 0.02 eV (about 0.2% of an ionisation energy, or 1% of an affinity), and 9 differ by over 0.1 eV. In 8 of those Psi4's total energies are the higher, as they would be if it stopped in a higher state. The median difference is 0.3 meV. ", "doubts": ["Some of these results are doubtful; see the notes after them."], "ionisation": {"vertical_ionisation_energy": {"eV": {"ωB97M-V": 8.55, "PBE0-D3(BJ)": 8.34, "r²SCAN-D4": 8.19, "B2GP-PLYP-D3(BJ)": 8.46}, "agreement": "They agree on its sign, and span 0.36 eV (4% of ωB97M-V's).", "of_which_eV": {"spin–orbit": 0.0}}, "adiabatic_ionisation_energy": {"eV": {"ωB97M-V": 7.9, "PBE0-D3(BJ)": 7.71, "r²SCAN-D4": 7.62, "B2GP-PLYP-D3(BJ)": 7.86}, "agreement": "They agree on its sign, and span 0.28 eV (4% of ωB97M-V's).", "of_which_eV": {"zero-point": -0.02, "spin–orbit": 0.0}}, "the_ion's_relaxation_from_the_neutral's_structure_in_ωB97M-V_eV": -0.63, "the_orbital_that_is_emptied_in_ωB97M-V": {"percent_on": {"Si 3p": 35, "Zr 4d": 31, "C 2p": 11, "Zr 5s": 8, "H 1s": 7, "beyond the free atoms' filled and partly filled shells": 5}, "rms_radius_Å": 1.9, "without_that_electron_it_is_a": "doublet"}}, "attachment": {"vertical_electron_affinity": {"eV": {"ωB97M-V": 1.11, "PBE0-D3(BJ)": 1.08, "r²SCAN-D4": 0.99, "B2GP-PLYP-D3(BJ)": 0.97}, "agreement": "They agree on its sign, and span 0.14 eV (13% of ωB97M-V's).", "of_which_eV": {"spin–orbit": 0.01}}, "adiabatic_electron_affinity": {"eV": {"ωB97M-V": 1.62, "PBE0-D3(BJ)": 1.52, "r²SCAN-D4": 1.5, "B2GP-PLYP-D3(BJ)": 1.45}, "agreement": "They agree on its sign, and span 0.17 eV (10% of ωB97M-V's).", "of_which_eV": {"zero-point": 0.04, "spin–orbit": 0.0}}, "anion's_vertical_detachment_energy": {"eV": {"ωB97M-V": 2.04, "PBE0-D3(BJ)": 1.96, "r²SCAN-D4": 1.88, "B2GP-PLYP-D3(BJ)": 1.88}, "agreement": "They agree on its sign, and span 0.16 eV (8% of ωB97M-V's).", "of_which_eV": {"spin–orbit": 0.0}}, "the_ion's_relaxation_from_the_neutral's_structure_in_ωB97M-V_eV": -0.48, "the_extra_electron's_orbital_in_the_relaxed_anion_in_ωB97M-V": {"percent_on": {"Zr 4d": 78, "Cl 3p": 10, "beyond the free atoms' filled and partly filled shells": 7}, "rms_radius_Å": 1.7, "without_that_electron_it_is_a": "singlet"}}, "breaking": {"a_threshold_is": "The least energy that an electron has to bring, for two parts at rest in their lowest forms. An ion can appear later than that, since no barrier or rate of breaking is calculated, and attachment happens only at the molecule's resonances, which aren't calculated either. A negative threshold means that the step gives out energy. To break a bond into neutrals or an ion pair, an electron usually has to excite the molecule first, which can take several eV more than the energy given. Only the breaks that are listed were calculated, and another, such as one within a ligand or the loss of H2 or HX, may need less.", "breaks": [{"parts": [{"species": "ZrCl3", "name": "zirconium trichloride", "spins": {"ZrCl3": "doublet", "ZrCl3⁺": "singlet", "ZrCl3⁻": "singlet"}, "in_ωB97M-V_eV": {"adiabatic ionisation energy": 7.89, "adiabatic electron affinity": 1.42}}, {"species": "SiMe3", "name": "trimethylsilyl radical", "spins": {"SiMe3": "doublet", "SiMe3⁺": "singlet", "SiMe3⁻": "singlet"}, "in_ωB97M-V_eV": {"adiabatic ionisation energy": 6.05, "adiabatic electron affinity": 0.92}}], "thresholds": [{"bond dissociation energy at 0 K": "Zr(SiMe3)Cl3 → ZrCl3 + SiMe3", "eV": {"ωB97M-V": 2.43, "PBE0-D3(BJ)": 2.37, "r²SCAN-D4": 2.26, "B2GP-PLYP-D3(BJ)": 2.53}, "agreement": "They agree on its sign, and span 0.27 eV (11% of ωB97M-V's).", "of_which_eV": {"zero-point": -0.05, "spin–orbit": 0.0}}, {"dissociative ionisation": "e⁻ + Zr(SiMe3)Cl3 → ZrCl3⁺ + SiMe3 + 2 e⁻", "eV": {"ωB97M-V": 10.32, "PBE0-D3(BJ)": 10.18, "r²SCAN-D4": 10.03, "B2GP-PLYP-D3(BJ)": 10.36}, "agreement": "They agree on its sign, and span 0.33 eV (3% of ωB97M-V's).", "of_which_eV": {"zero-point": -0.03, "spin–orbit": 0.0}, "dissociation_energy_of_Zr(SiMe3)Cl3⁺_into_these_in_ωB97M-V_eV": 2.42}, {"dissociative ionisation": "e⁻ + Zr(SiMe3)Cl3 → ZrCl3 + SiMe3⁺ + 2 e⁻", "eV": {"ωB97M-V": 8.48, "PBE0-D3(BJ)": 8.61, "r²SCAN-D4": 8.55, "B2GP-PLYP-D3(BJ)": 8.69}, "agreement": "They agree on its sign, and span 0.21 eV (2% of ωB97M-V's).", "of_which_eV": {"zero-point": -0.07, "spin–orbit": 0.0}, "dissociation_energy_of_Zr(SiMe3)Cl3⁺_into_these_in_ωB97M-V_eV": 0.58}, {"dissociative attachment": "e⁻ + Zr(SiMe3)Cl3 → ZrCl3⁻ + SiMe3", "eV": {"ωB97M-V": 1.01, "PBE0-D3(BJ)": 1.08, "r²SCAN-D4": 0.98, "B2GP-PLYP-D3(BJ)": 1.23}, "agreement": "They agree on its sign, and span 0.25 eV (25% of ωB97M-V's).", "of_which_eV": {"zero-point": -0.07, "spin–orbit": 0.0}, "dissociation_energy_of_Zr(SiMe3)Cl3⁻_into_these_in_ωB97M-V_eV": 2.63}, {"dissociative attachment": "e⁻ + Zr(SiMe3)Cl3 → ZrCl3 + SiMe3⁻", "eV": {"ωB97M-V": 1.51, "PBE0-D3(BJ)": 1.66, "r²SCAN-D4": 1.58, "B2GP-PLYP-D3(BJ)": 1.76}, "agreement": "They agree on its sign, and span 0.25 eV (17% of ωB97M-V's).", "of_which_eV": {"zero-point": -0.11, "spin–orbit": 0.0}, "dissociation_energy_of_Zr(SiMe3)Cl3⁻_into_these_in_ωB97M-V_eV": 3.12}, {"ion pair": "e⁻ + Zr(SiMe3)Cl3 → ZrCl3⁻ + SiMe3⁺ + e⁻", "eV": {"ωB97M-V": 7.06, "PBE0-D3(BJ)": 7.32, "r²SCAN-D4": 7.27, "B2GP-PLYP-D3(BJ)": 7.39}, "agreement": "They agree on its sign, and span 0.33 eV (5% of ωB97M-V's).", "of_which_eV": {"zero-point": -0.09, "spin–orbit": 0.0}}]}, {"parts": [{"species": "Zr(SiMe3)Cl2", "name": "dichloro(trimethylsilyl)zirconium", "spins": {"Zr(SiMe3)Cl2": "doublet", "Zr(SiMe3)Cl2⁺": "singlet", "Zr(SiMe3)Cl2⁻": "triplet"}, "in_ωB97M-V_eV": {"adiabatic ionisation energy, to Zr(SiMe3)Cl2⁺ (rearranged)": 6.16, "adiabatic electron affinity": 1.6}, "notes": ["Zr(SiMe3)Cl2⁺ has 1 new Zr–C contact at a bonding distance (2.30 Å).", "In the search's def2-SVP, the lowest form with the neutral's bonds is a triplet 1.6 eV higher, which may not be a minimum."]}, {"species": "Cl", "name": "chlorine atom", "spins": {"Cl": "doublet", "Cl⁺": "triplet", "Cl⁻": "singlet"}, "in_ωB97M-V_eV": {"adiabatic ionisation energy": 12.99, "adiabatic electron affinity": 3.59}}], "thresholds": [{"bond dissociation energy at 0 K": "Zr(SiMe3)Cl3 → Zr(SiMe3)Cl2 + Cl", "eV": {"ωB97M-V": 5.25, "PBE0-D3(BJ)": 5.24, "r²SCAN-D4": 5.3, "B2GP-PLYP-D3(BJ)": 5.34}, "agreement": "They agree on its sign, and span 0.10 eV (2% of ωB97M-V's).", "of_which_eV": {"zero-point": -0.05, "spin–orbit": -0.04}}, {"dissociative ionisation": "e⁻ + Zr(SiMe3)Cl3 → Zr(SiMe3)Cl2⁺ (rearranged) + Cl + 2 e⁻", "eV": {"ωB97M-V": 11.41, "PBE0-D3(BJ)": 11.36, "r²SCAN-D4": 11.4, "B2GP-PLYP-D3(BJ)": 11.43}, "agreement": "They agree on its sign, and span 0.07 eV (1% of ωB97M-V's).", "of_which_eV": {"zero-point": -0.06, "spin–orbit": -0.04}, "dissociation_energy_of_Zr(SiMe3)Cl3⁺_into_these_in_ωB97M-V_eV": 3.51}, {"dissociative ionisation": "e⁻ + Zr(SiMe3)Cl3 → Zr(SiMe3)Cl2 + Cl⁺ + 2 e⁻", "eV": {"ωB97M-V": 18.24, "PBE0-D3(BJ)": 18.21, "r²SCAN-D4": 18.33, "B2GP-PLYP-D3(BJ)": 18.22}, "agreement": "They agree on its sign, and span 0.12 eV (1% of ωB97M-V's).", "of_which_eV": {"zero-point": -0.05, "spin–orbit": -0.01}, "dissociation_energy_of_Zr(SiMe3)Cl3⁺_into_these_in_ωB97M-V_eV": 10.34}, {"dissociative attachment": "e⁻ + Zr(SiMe3)Cl3 → Zr(SiMe3)Cl2⁻ + Cl", "eV": {"ωB97M-V": 3.65, "PBE0-D3(BJ)": 3.66, "r²SCAN-D4": 3.71, "B2GP-PLYP-D3(BJ)": 3.84}, "agreement": "They agree on its sign, and span 0.19 eV (5% of ωB97M-V's).", "of_which_eV": {"zero-point": -0.08, "spin–orbit": -0.04}, "dissociation_energy_of_Zr(SiMe3)Cl3⁻_into_these_in_ωB97M-V_eV": 5.26}, {"dissociative attachment": "e⁻ + Zr(SiMe3)Cl3 → Zr(SiMe3)Cl2 + Cl⁻", "eV": {"ωB97M-V": 1.66, "PBE0-D3(BJ)": 1.72, "r²SCAN-D4": 1.73, "B2GP-PLYP-D3(BJ)": 1.83}, "agreement": "They agree on its sign, and span 0.17 eV (10% of ωB97M-V's).", "of_which_eV": {"zero-point": -0.05, "spin–orbit": 0.0}, "dissociation_energy_of_Zr(SiMe3)Cl3⁻_into_these_in_ωB97M-V_eV": 3.28}, {"ion pair": "e⁻ + Zr(SiMe3)Cl3 → Zr(SiMe3)Cl2⁺ (rearranged) + Cl⁻ + e⁻", "eV": {"ωB97M-V": 7.82, "PBE0-D3(BJ)": 7.84, "r²SCAN-D4": 7.83, "B2GP-PLYP-D3(BJ)": 7.92}, "agreement": "They agree on its sign, and span 0.10 eV (1% of ωB97M-V's).", "of_which_eV": {"zero-point": -0.06, "spin–orbit": 0.0}}]}], "notes": ["In ωB97M-V the lowest dissociative ionisation here is e⁻ + Zr(SiMe3)Cl3 → ZrCl3 + SiMe3⁺ + 2 e⁻, at 8.48 eV. It's the lowest in the other methods too.", "In ωB97M-V the lowest dissociative attachment here is e⁻ + Zr(SiMe3)Cl3 → ZrCl3⁻ + SiMe3, at 1.01 eV. It's the lowest in the other methods too."]}, "structures": [{"species": "Zr(SiMe3)Cl3", "spin": "singlet", "in_ωB97X-D3(BJ)": {"parts": [{"part": "Zr", "count": 1, "Hirshfeld_charge_e": 0.53}, {"part": "SiMe3", "count": 1, "distances_Å": {"Zr–Si": 2.67}, "Hirshfeld_charge_e": 0.0}, {"part": "Cl", "count": 3, "distances_Å": {"Zr–Cl": 2.326}, "Hirshfeld_charge_e": -0.17}], "angles_degrees": {"Cl–Zr–Cl": [117], "Cl–Zr–Si": [100]}, "zero_point_energy_eV": 3.143, "atoms_Å": "Zr 0.000 0.000 0.000; C -0.471 3.422 -1.427; Si 0.617 1.922 -1.747; C 2.426 2.391 -1.536; C 0.323 1.280 -3.490; H -1.538 3.174 -1.541; H -0.231 4.227 -2.143; H -0.319 3.817 -0.410; H 2.625 2.770 -0.521; H 3.087 1.527 -1.713; H 2.702 3.182 -2.254; H 0.948 0.399 -3.702; H -0.730 0.995 -3.638; H 0.571 2.059 -4.231; Cl 1.491 -1.647 -0.688; Cl -2.244 -0.303 -0.531; Cl 0.482 1.109 1.986"}}, {"species": "Zr(SiMe3)Cl3⁺", "spin": "doublet", "⟨S²⟩_in_ωB97M-V": 0.75, "starts_relaxed": {"by the learned potential": 20, "by DFT": 2}, "in_ωB97X-D3(BJ)": {"parts": [{"part": "Zr", "count": 1, "Hirshfeld_charge_e": 0.7, "Hirshfeld_spin": 0.48}, {"part": "SiMe3", "count": 1, "distances_Å": {"Zr–Si": 2.879}, "Hirshfeld_charge_e": 0.57, "Hirshfeld_spin": 0.51}, {"part": "Cl", "count": 3, "distances_Å": {"Zr–Cl": 2.289}, "Hirshfeld_charge_e": -0.09, "Hirshfeld_spin": 0.0}], "angles_degrees": {"Cl–Zr–Cl": [119], "Cl–Zr–Si": [95, 96]}, "zero_point_energy_eV": 3.123, "atoms_Å": "Zr 0.000 0.000 0.000; C 0.151 3.097 -1.904; Si 1.156 1.563 -2.123; C 2.910 1.598 -1.553; C 0.737 0.459 -3.542; H -0.924 2.918 -2.050; H 0.478 3.811 -2.684; H 0.321 3.573 -0.928; H 3.025 2.097 -0.580; H 3.356 0.593 -1.511; H 3.482 2.183 -2.298; H 1.220 -0.526 -3.464; H -0.348 0.334 -3.671; H 1.126 0.948 -4.456; Cl 1.332 -1.836 -0.308; Cl -2.127 -0.011 -0.848; Cl 0.530 1.481 1.663"}}, {"species": "Zr(SiMe3)Cl3⁻", "spin": "doublet", "⟨S²⟩_in_ωB97M-V": 0.75, "starts_relaxed": {"by the learned potential": 20, "by DFT": 2}, "in_ωB97X-D3(BJ)": {"parts": [{"part": "Zr", "count": 1, "Hirshfeld_charge_e": 0.31, "Hirshfeld_spin": 0.81}, {"part": "SiMe3", "count": 1, "distances_Å": {"Zr–Si": 2.689}, "Hirshfeld_charge_e": -0.35, "Hirshfeld_spin": 0.08}, {"part": "Cl", "count": 2, "distances_Å": {"Zr–Cl": 2.418}, "Hirshfeld_charge_e": -0.31, "Hirshfeld_spin": 0.03}, {"part": "Cl", "count": 1, "distances_Å": {"Zr–Cl": 2.436}, "Hirshfeld_charge_e": -0.35, "Hirshfeld_spin": 0.06}], "angles_degrees": {"Cl–Zr–Cl": [109, 130], "Cl–Zr–Si": [96, 116]}, "zero_point_energy_eV": 3.102, "atoms_Å": "Zr 0.000 0.000 0.000; C -0.320 3.531 -1.522; Si 0.690 1.930 -1.740; C 2.507 2.504 -1.664; C 0.433 1.423 -3.559; H -1.398 3.338 -1.653; H -0.016 4.301 -2.255; H -0.177 3.943 -0.509; H 2.748 2.903 -0.664; H 3.190 1.660 -1.859; H 2.716 3.295 -2.408; H 1.036 0.532 -3.802; H -0.623 1.171 -3.751; H 0.724 2.236 -4.249; Cl 1.457 -1.696 -0.921; Cl -2.302 -0.785 -0.152; Cl 0.234 1.357 1.987"}}], "notes_on_the_results": {"doubts": ["The methods disagree on the spin of ZrCl3⁻: the triplet is lower in PBE0-D3(BJ), by up to 0.02 eV. The relaxed ZrCl3⁻ is taken as the singlet in every method.", "In the reference determinant of B2GP-PLYP-D3(BJ), ZrCl3⁻ is a mixture of spins (⟨S²⟩ is 0.62, against 0.00 for a pure singlet), which makes B2GP-PLYP-D3(BJ) less sure."]}, "run_times": ["ωB97X-D3(BJ) relaxations of a neutral species, with its vibrations, and its single points in four functionals and with spin–orbit coupling, and its ions at that structure, its Hartree–Fock orbitals and its dipole in small fields, in PySCF, 2 runs (16 to 17 atoms): 1,885 to 2,166 s each on 8 vCPUs (AMD EPYC).", "search over the ions' shapes, conformers and spins, with the learned potential OrbMol-v2, 4 runs (4 to 17 atoms): 20 to 60 s each on 4 vCPUs (AMD EPYC).", "ωB97X-D3(BJ) relaxations of a cation, with its vibrations, and its single points in four functionals and with spin–orbit coupling, in PySCF, 2 runs (16 to 17 atoms): 819 to 1,641 s each on 8 vCPUs (AMD EPYC).", "ωB97X-D3(BJ) relaxations of an anion, with its vibrations, and its single points in four functionals and with spin–orbit coupling, in PySCF, 2 runs (16 to 17 atoms): 1,518 to 2,501 s each on 8 vCPUs (AMD EPYC).", "ωB97X-D3(BJ) relaxations of a neutral species, with its vibrations, and its single points in four functionals and with spin–orbit coupling, and its ions at that structure, its Hartree–Fock orbitals and its dipole in small fields, in PySCF, 3 runs (1 to 13 atoms): 20 to 498 s each on 4 vCPUs (AMD EPYC).", "ωB97X-D3(BJ) relaxations of a cation, with its vibrations, and its single points in four functionals and with spin–orbit coupling, in PySCF, 3 runs (1 to 13 atoms): 14 to 255 s each on 4 vCPUs (AMD EPYC).", "ωB97X-D3(BJ) relaxations of an anion, with its vibrations, and its single points in four functionals and with spin–orbit coupling, in PySCF, 3 runs (1 to 13 atoms): 13 to 1,141 s each on 4 vCPUs (AMD EPYC).", "search over shapes, conformers and spins, with the learned potential OrbMol-v2 (16 atoms): 25 s on 4 vCPUs (AMD EPYC)."]}